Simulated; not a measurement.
{"formula": "BaSr2SnSe4", "space_group": "Imma", "property": "band gap", "method": {"name": "HSE06, without phonons or spin–orbit coupling, but for the values that name the coupling", "program": "dft", "known_error": "In our tests on 150 semiconductors to which it gave 1 to 4 eV, HSE06 missed the measured gap by 0.3 eV on average, and was up to about 1 eV too narrow in ionic ones."}, "notes": ["The change that spin–orbit coupling makes to the gap is from HSE06 made self-consistent with it.", "Coordinates of k are in the reciprocal axes of the conventional cell."], "structure": {"cell": {"a": 8.906, "b": 8.899, "c": 12.582}, "sites": [["Ba", "4a", 0, 0, 0], ["Sr", "4b", 0, 0, 0.5], ["Sr", "4c", 0.25, 0.25, 0.25], ["Sn", "4d", 0.25, 0.25, 0.75], ["Se", "8h", 0, 0.0034, 0.7452], ["Se", "8i", 0.2402, 0.25, 0.5017]], "relaxed_in": "r²SCAN+rVV10", "starting_structure": "a calculated one from the Alexandria database"}, "values": {"band_gap_eV": 2.46, "gap_type": "direct", "valence_top_at": "zone-boundary point k = (0, 0.5, 0.5)", "conduction_bottom_at": "zone-boundary point k = (0, 0.5, 0.5)", "least_direct_gap_eV": 2.46, "band_gap_with_spin_orbit_eV": 2.41, "least_direct_gap_with_spin_orbit_eV": 2.41}, "ground_state": {"method": "r²SCAN+rVV10", "program": "dft", "energy_above_hull_meV_per_atom": 69, "band_gap_eV": 2.14, "band_gap_with_spin_orbit_eV": 2.09, "magnetic_order": "none"}, "run_times": {"this_property": ["HSE06 single point with band energies (16 atoms, 3×3×3 k-mesh, bands at 5 k-points): 40 s on 16 vCPUs (AMD EPYC).", "HSE06 single point (16 atoms, 2×2×2 k-mesh): 12 s on 16 vCPUs (AMD EPYC).", "HSE06+SOC single point (16 atoms, 2×2×2 k-mesh): 57 s on 16 vCPUs (AMD EPYC).", "Together these used 29 vCPU-minutes."]}}